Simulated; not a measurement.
{"reaction": "[Cd(H₂O)₇]²⁺ + C₃H₃N₂⁻ ⇌ [Cd(C₃H₃N₂)(H₂O)₅]⁺ + 2 H₂O", "what": "Binding of C₃H₃N₂⁻, to give Cd(II) with 1 × pyrazole, at a net charge of +1", "ligand": {"name": "pyrazole", "as_a_neutral_molecule": "C₃H₄N₂", "SMILES_without_its_movable_protons,_and_with_its_donors_numbered": "c1cc[n-:1][n:2]1"}, "about": "An equilibrium in water at 25 °C and infinite dilution, of the sort that decides what wet etches, cleans and polishes dissolve and keep in solution. A complex here has one central atom, and is given in its lowest form found, with whatever number of bound waters that has. Ions and ligands are crossed to fill series, so many of these species would really precipitate, polymerise or react further, or form too slowly to be seen, and none of that is considered.", "series": ["Binding of C₃H₃N₂⁻, to give M(II) with 1 × pyrazole, at a net charge of +1", "Binding of L, with a charge of −1, to give Cd(II) with 1 × L, at a net charge of +1", "Binding of C₃H₃N₂⁻, to give Cd(II) with n × pyrazole, at a net charge of +2 − n"], "method": {"solvent": "There are two models of the water, both inside a continuum. The fuller one gives each solute 12 explicit outer waters, beyond any that are bound to its centre. The other has no outer waters. The continuum has no hydrogen bonds, and hydrates small or highly charged ions too weakly, so without outer waters a reaction that neutralises charge is often too favourable by many powers of ten.", "structures": "The learned potential OrbMol-v2, with a cheap continuum and corrections from DFT, searched the number of bound waters, the donors, the protons' places, the shape and the conformation. The lowest forms were then relaxed in B3LYP-D4 by PySCF, in C-PCM water with SMD's radii, with def2-SVP on H to F, def2-TZVP on heavier atoms (less the main groups' f functions), and diffuse functions on N, chalcogens and halogens. They were ranked by their free energy in ωB97M-V, the main method, less 8 kJ/mol for each bound water, which is our estimate of its gain from outer waters. The lowest was given outer waters, as were any close second and any likely form with one or two more bound waters, which may last only among outer ones. The lowest of those was then taken, by that method and the potential's vibrations, or by DFT's own where those were in doubt. It's used in every method. The model with no outer waters uses the form from which that cluster was begun, which needn't be its own lowest. Except under its clusters, a species is described below as it is with no outer waters.", "outer_waters": "The learned potential searched about 250 arrangements of the outer waters on that form, and B3LYP-D4 relaxed the whole of the likeliest cluster in which the solute keeps its protons and ligands. Its vibrations are from one-sided differences of DFT's forces, less the potential's estimate of their anharmonic error. A solute X has the chemical potential of X(H₂O)₁₂, less that of (H₂O)₁₂ at a twelfth of the liquid's concentration. One minimum so stands for the liquid's many arrangements. Bound waters may come off as it relaxes, which leaves more than 12 outer ones, and those further ones are subtracted at water's own chemical potential. The solute's conformation isn't searched again among the waters, so it may keep an inner hydrogen bond that they would really open. A free ligand, or an ion with only water's ligands, usually has the mean of two or three independent searches. Any CCSD(T) value with outer waters is ωB97M-V's, plus what CCSD(T) changes in the reaction without them, in which each proton is for this counted as H₃O⁺ less H₂O. There is none if a species has another form among the waters.", "free_energies": "All methods share the terms for nuclear motion: a rigid rotor with B3LYP-D4's unscaled harmonic vibrations, from differences of its forces, with Grimme's free-rotor entropy for modes under about 100 cm⁻¹. Small imaginary wavenumbers, which waters' nearly free turns often give, count as real. The terms include the spin's multiplicity and the symmetry number, which for a complex and its clusters is that of its donors on the nearest ideal polyhedron, halved if it's chiral and its ligand isn't. A linear complex has the whole molecule's, if that is larger. Other forms, conformers and orbital degeneracy aren't counted. Solutes are at 1 mol/L, and water is the pure liquid.", "energies": "Final energies are single points by PySCF, in the def2-TZVPD basis with density fitting, in SMD's continuum of water at 25 °C, with SMD18's radii for Br and I and at least 2 Å for each metal. Elements past Kr have def2's scalar-relativistic core potentials, and there is no other relativity, no spin–orbit coupling and no counterpoise correction. The second continuum is C-PCM, with 1.2 times the van der Waals radii (1.32 Å for H, and at least 2.4 Å for metals) and no surface tensions. The values in a vacuum are on the same structures. There most ions with two or more negative charges don't bind their last electrons, which only the basis holds in. CCSD(T) is a composite estimate of its basis limit in a vacuum, with ωB97M-V's solvation energy added: Hartree–Fock in quadruple zeta, MP2's correlation extrapolated from triple and quadruple zeta (both by PySCF), and Psi4's DLPNO-CCSD(T) less its local MP2 in triple zeta, with its normal cut-offs, but for a tight one on pairs and looser ones on triples. The bases are jun-cc-pV(n+d)Z for H, B to F and Al to Cl, cc-pwCVnZ for the d block, and aug-cc-pwCVnZ less its highest diffuse shell for the heavier p block, with core potentials from Cu on. The d block's outer cores and the heavier p block's d shells are correlated, and other cores are frozen. On 14 small reactions of ours, the local approximation was 0.014 eV (0.6% of their mean size) from canonical CCSD(T) on average, and at most 0.04 eV (3%), and bound every complex a little too weakly.", "water": "With outer waters, a water molecule's chemical potential is the step from (H₂O)₁₂ to (H₂O)₁₃, by the means of about 16 searches of each. Without them, it's that of one molecule in the continuum, at 55.34 mol/L.", "properties": "Charges, spins and Wiberg's bond orders are of ωB97M-V's orbitals in SMD, in intrinsic atomic orbitals that are built on the free atoms' Hartree–Fock orbitals. The frontier levels are that calculation's too, where the lowest empty one is often a diffuse state, and the dipole is about the centre of mass.", "tests": "Of 464 species that were searched again with twice the starts, 13 came out over 14 kJ/mol lower with outer waters, which is 2.5 powers of ten in a constant, and 13 as much higher. The largest fall was 25 kJ/mol. Of 925 searches of outer waters on ions that had several, 1 ended over 25 kJ/mol above their middle one, or the lower of two. Such a stray is left out, but wouldn't be noticed in a complex with a ligand, which nearly always has only one. In 189 reactions with no outer waters, ωB97M-V/def2-QZVPPD was 2.9 kJ/mol from the main method on average (4.2% of their free energies' mean size). In 189 reactions with no outer waters, ωB97M-V by Psi4 was 0.9 kJ/mol from the main method on average (1.3% of their free energies' mean size).", "runs": "The runs below include those on rival forms, whose warnings needn't apply to the forms that are used."}, "results": [{"model": "with 12 outer waters", "equation": "[Cd(H₂O)₇]²⁺ + C₃H₃N₂⁻ ⇌ [Cd(C₃H₃N₂)(H₂O)₅]⁺ + 2 H₂O", "known_error": "Against 553 binding constants that were measured, or follow from measured constants, ωB97M-V's values with 12 outer waters were 2.5 powers of ten off on average (50% of their mean size), with a mean error of +1.8. The other methods' average misses were: PBE0-D3(BJ) 3.3, r²SCAN-D4 2.9, CCSD(T) 2.5 (on 131). Between like-charged cases that differ only in the ion or the ligand, the 2741 changes were off by 67% of their measured mean size, and 92% of the 1754 of a power of ten or more had the right sign. Within one oxidation state, the 2708 changes were off by 67% of their measured mean size, and 92% of the 1736 of a power of ten or more had the right sign. The check of ωB97M-V, whose marks were 2 powers of ten, 50% and 85%, was missed. For the 270 with a ligand that we class, like this one, as binding by one donor, the mean error was +0.3, with a standard deviation of 1.9. For the 137 with this case's charges, the mean error was +1.3, with a standard deviation of 2.0. For the 25 with this ion, the mean error was +1.1, with a standard deviation of 2.6. Too few have this ligand to give an error for those.", "scatter": "Independent searches of one solute's outer waters scatter by about 6 kJ/mol, which here is a standard deviation of about 1.4 in the value.", "log₁₀ K of binding": {"ωB97M-V": 6.7, "PBE0-D3(BJ)": 8.4, "r²SCAN-D4": 5.9, "CCSD(T)": 7.7}, "agreement": "The 4 methods agree in sign, and span 2.5, or 37% of ωB97M-V's value. They share the structures and the model of the water, whose errors aren't in that spread."}, {"model": "with no outer waters", "equation": "[Cd(H₂O)₇]²⁺ + C₃H₃N₂⁻ ⇌ [Cd(C₃H₃N₂)(H₂O)₅]⁺ + 2 H₂O", "known_error": "Against 553 binding constants that were measured, or follow from measured constants, ωB97M-V's values with no outer waters were 9.3 powers of ten off on average (185% of their mean size), with a mean error of +9.3. The other methods' average misses were: PBE0-D3(BJ) 10.0, r²SCAN-D4 10.1, LC-ωPBE-D3(BJ) 10.4, CCSD(T) 9.1 (on 188). Between like-charged cases that differ only in the ion or the ligand, the 2741 changes were off by 121% of their measured mean size, and 93% of the 1754 of a power of ten or more had the right sign. Within one oxidation state, the 2708 changes were off by 120% of their measured mean size, and 93% of the 1736 of a power of ten or more had the right sign. The check of ωB97M-V, whose marks were 2 powers of ten, 50% and 85%, was missed. For the 270 with a ligand that we class, like this one, as binding by one donor, the mean error was +6.9, with a standard deviation of 5.1. For the 137 with this case's charges, the mean error was +7.7, with a standard deviation of 4.2. For the 25 with this ion, the mean error was +6.9, with a standard deviation of 4.5. Too few have this ligand to give an error for those.", "log₁₀ K of binding": {"ωB97M-V": 12.5, "PBE0-D3(BJ)": 14.9, "r²SCAN-D4": 13.0, "LC-ωPBE-D3(BJ)": 15.1, "CCSD(T)": 13.5}, "agreement": "The 5 methods agree in sign, and span 2.6, or 21% of ωB97M-V's value. They share the structures and the model of the water, whose errors aren't in that spread.", "in_another_continuum": {"ωB97M-V in C-PCM": 15.4}}], "free_energy's_parts_kJ_per_mol": {"ωB97M-V energy in a vacuum": -834.8, "ωB97M-V SMD solvation": 768.6, "B3LYP-D4 nuclear motion, with spin and symmetry": -5.4, "total with no outer waters": -71.6, "ωB97M-V change to the model with outer waters": 33.2, "total with 12 outer waters": -38.4}, "species": [{"species": "[Cd(H₂O)₇]²⁺", "spin": "singlet", "coordination_number": 7, "shape": "capped trigonal prismatic", "bonds_to_the_centre": [{"donor": "H₂O", "B3LYP-D4_lengths_Å": [2.363, 2.377, 2.39, 2.394, 2.402, 2.414, 2.434], "ωB97M-V_bond_orders": [0.1, 0.1, 0.09, 0.09, 0.09, 0.09, 0.08]}], "ωB97M-V_charges_e": {"Cd": 1.61, "H₂O, on average": 0.06}, "most_positive_proton": {"on": "O", "ωB97M-V_charge_e": 0.429, "B3LYP-D4_bond_length_Å": 0.971}, "ωB97M-V_levels_eV": {"highest filled": -11.826, "lowest empty": 0.205}, "ωB97M-V_dipole_D": 5.0, "ωB97M-V_SMD_solvation_energy_kJ_per_mol": -905.4, "CCSD_T1_diagnostic": 0.0099, "B3LYP-D4_zero_point_energy_kJ_per_mol": 440.9, "B3LYP-D4_symmetric_stretch_of_the_bonds_to_the_centre_cm⁻¹": 290, "symmetry_number": 2, "searched": {"relaxations by the learned potential": 264, "constitutions ranked by DFT": 12, "forms that DFT began to relax": 7}, "other_forms": [{"form": "[Cd(H₂O)₆]²⁺", "spin": "singlet", "shape": "octahedral", "donors": {"H₂O": 6}, "free_energy_above_it_with_no_outer_waters_kJ_per_mol": {"ωB97M-V": -4.4, "PBE0-D3(BJ)": -9.8, "r²SCAN-D4": -1.4, "LC-ωPBE-D3(BJ)": -11.4}}, {"form": "[Cd(H₂O)₅]²⁺", "spin": "singlet", "shape": "trigonal bipyramidal", "donors": {"H₂O": 5}, "free_energy_above_it_with_no_outer_waters_kJ_per_mol": {"ωB97M-V": 10.3, "PBE0-D3(BJ)": 2.7, "r²SCAN-D4": 17.3, "LC-ωPBE-D3(BJ)": -0.6}}], "forms_compared_with_outer_waters": {"about": "Each is from its own search, and as DFT left it. Their free energies are by ωB97M-V and the learned potential's vibrations, and are unsure by about 10 kJ/mol. ", "forms": [{"form": "[Cd(H₂O)₇]²⁺", "spin": "singlet", "shape": "capped trigonal prismatic", "donors": {"H₂O": 7}, "free_energy_kJ_per_mol": 0}, {"form": "[Cd(H₂O)₆]²⁺", "spin": "singlet", "shape": "octahedral", "donors": {"H₂O": 6}, "free_energy_kJ_per_mol": 0}]}, "its_clusters_with_outer_waters": [{"hydrogen_bonds_given_to_the_outer_waters": 13, "hydrogen_bonds_taken_from_them": 3, "ωB97M-V_charge_on_them_e": 0.59, "B3LYP-D4_bonds_to_the_centre_Å": {"H₂O": [2.393, 2.398, 2.408, 2.408, 2.417, 2.456, 2.457]}, "ωB97M-V_chemical_potential_less_that_with_no_outer_waters_kJ_per_mol": -9.7}, {"hydrogen_bonds_given_to_the_outer_waters": 14, "hydrogen_bonds_taken_from_them": 4, "ωB97M-V_charge_on_them_e": 0.58, "B3LYP-D4_bonds_to_the_centre_Å": {"H₂O": [2.386, 2.4, 2.403, 2.42, 2.434, 2.437, 2.493]}, "ωB97M-V_chemical_potential_less_that_with_no_outer_waters_kJ_per_mol": -15.1}]}, {"species": "C₃H₃N₂⁻", "spin": "singlet", "ωB97M-V_most_negative_donor's_charge_e": -0.42, "ωB97M-V_levels_eV": {"highest filled": -8.296, "lowest empty": 1.529}, "ωB97M-V_dipole_D": 5.04, "ωB97M-V_SMD_solvation_energy_kJ_per_mol": -266.8, "CCSD_T1_diagnostic": 0.0121, "B3LYP-D4_zero_point_energy_kJ_per_mol": 150.2, "symmetry_number": 2, "searched": {"relaxations by the learned potential": 132, "constitutions ranked by DFT": 1, "forms that DFT began to relax": 1}, "its_clusters_with_outer_waters": [{"hydrogen_bonds_given_to_the_outer_waters": 0, "hydrogen_bonds_taken_from_them": 4, "ωB97M-V_charge_on_them_e": -0.35, "ωB97M-V_chemical_potential_less_that_with_no_outer_waters_kJ_per_mol": -16.6}, {"hydrogen_bonds_given_to_the_outer_waters": 0, "hydrogen_bonds_taken_from_them": 4, "ωB97M-V_charge_on_them_e": -0.35, "ωB97M-V_chemical_potential_less_that_with_no_outer_waters_kJ_per_mol": -19.3}, {"hydrogen_bonds_given_to_the_outer_waters": 0, "hydrogen_bonds_taken_from_them": 4, "ωB97M-V_charge_on_them_e": -0.35, "ωB97M-V_chemical_potential_less_that_with_no_outer_waters_kJ_per_mol": -20.1}]}, {"species": "[Cd(C₃H₃N₂)(H₂O)₅]⁺", "spin": "singlet", "coordination_number": 6, "shape": "octahedral", "opposite_each_other": ["H₂O and H₂O", "H₂O and H₂O", "H₂O and ring N of C₃H₃N₂"], "bonds_to_the_centre": [{"donor": "ring N of C₃H₃N₂", "B3LYP-D4_lengths_Å": [2.205], "ωB97M-V_bond_orders": [0.23]}, {"donor": "H₂O", "B3LYP-D4_lengths_Å": [2.341, 2.372, 2.396, 2.399, 2.44], "ωB97M-V_bond_orders": [0.11, 0.09, 0.09, 0.09, 0.08]}], "ωB97M-V_charges_e": {"Cd": 1.56, "C₃H₃N₂": -0.73, "H₂O, on average": 0.03}, "most_positive_proton": {"on": "O", "ωB97M-V_charge_e": 0.431, "B3LYP-D4_bond_length_Å": 0.971}, "ωB97M-V_levels_eV": {"highest filled": -9.004, "lowest empty": 0.401}, "ωB97M-V_dipole_D": 13.41, "ωB97M-V_SMD_solvation_energy_kJ_per_mol": -342.1, "CCSD_T1_diagnostic": 0.0112, "B3LYP-D4_zero_point_energy_kJ_per_mol": 470.3, "symmetry_number": 4, "searched": {"relaxations by the learned potential": 525, "constitutions ranked by DFT": 48, "forms that DFT began to relax": 16}, "other_forms": [{"form": "[Cd(C₃H₄N₂)(OH)(H₂O)₃]⁺", "spin": "singlet", "shape": "square pyramidal", "donors": {"ring N of C₃H₄N₂": 1, "H₂O": 3, "OH": 1}, "the_ligands'_movable_protons_are_on": {"ring N": 1}, "free_energy_above_it_with_no_outer_waters_kJ_per_mol": {"ωB97M-V": 1.4, "PBE0-D3(BJ)": -0.1, "r²SCAN-D4": 5.2, "LC-ωPBE-D3(BJ)": -5.9}}, {"form": "[Cd(C₃H₃N₂)(H₂O)₄]⁺", "spin": "singlet", "shape": "trigonal bipyramidal", "donors": {"ring N of C₃H₃N₂": 1, "H₂O": 4}, "free_energy_above_it_with_no_outer_waters_kJ_per_mol": {"ωB97M-V": 4.9, "PBE0-D3(BJ)": 2.0, "r²SCAN-D4": 8.1, "LC-ωPBE-D3(BJ)": 0.6}}], "B3LYP-D4_harmonic_wavenumbers_cm⁻¹": "17 30 32 39 50 55 70 71 78 82 91 94 110 118 149 178 190 207 242 243 271 288 372 374 391 400 410 462 469 474 502 512 633 688 766 857 900 928 953 1014 1051 1063 1177 1189 1309 1403 1447 1527 1572 1573 1574 1577 1589 2926 3223 3232 3253 3748 3752 3753 3754 3807 3824 3828 3829 3831", "B3LYP-D4_atoms_Å": "Cd 0.000 0.000 0.000; C 3.191 1.506 2.366; C 4.072 1.113 1.343; C 3.234 0.551 0.375; N 1.957 0.615 0.810; N 1.926 1.201 2.033; H 3.411 1.991 3.318; H 5.155 1.221 1.310; H 3.472 0.111 -0.593; O -2.225 -0.522 -0.507; O -0.710 1.004 2.108; O -0.074 -2.213 0.924; O -0.491 2.018 -1.195; O 0.607 -0.971 -2.077; H -2.598 -1.164 0.120; H -2.804 0.256 -0.445; H 0.255 1.174 2.358; H -1.029 0.327 2.724; H 0.742 -2.387 1.423; H -0.089 -2.893 0.231; H -0.655 2.758 -0.587; H -1.299 1.951 -1.730; H -0.169 -1.281 -2.573; H 1.037 -0.328 -2.664", "its_clusters_with_outer_waters": [{"hydrogen_bonds_given_to_the_outer_waters": 9, "hydrogen_bonds_taken_from_them": 4, "ωB97M-V_charge_on_them_e": 0.33, "B3LYP-D4_bonds_to_the_centre_Å": {"ring N of C₃H₃N₂": [2.231], "H₂O": [2.343, 2.346, 2.374, 2.417, 2.504]}, "ωB97M-V_chemical_potential_less_that_with_no_outer_waters_kJ_per_mol": -16.0}], "the_first_cluster's_B3LYP-D4_atoms_Å": "Cd 0.000 0.000 0.000; C 3.778 -2.040 -0.372; C 3.032 -3.226 -0.300; C 1.720 -2.784 -0.090; N 1.706 -1.437 -0.041; N 2.973 -0.972 -0.217; H 4.849 -1.905 -0.524; H 3.387 -4.250 -0.388; H 0.797 -3.353 0.018; O 1.656 1.212 -1.435; O -1.309 -1.404 -1.349; O -1.518 -0.749 1.664; O 1.592 -1.458 -3.465; O -1.367 1.802 -0.611; O 0.855 1.441 1.741; H 2.406 0.627 -1.186; H 1.894 2.122 -1.125; H -2.278 -1.376 -1.157; H -1.229 -1.194 -2.314; H -2.328 -0.209 1.527; H -1.162 -0.478 2.544; H 0.671 -1.184 -3.674; H 1.652 -1.372 -2.501; H -0.947 2.620 -0.247; H -1.405 1.912 -1.597; H 1.844 1.405 1.692; H 0.591 2.357 1.488; O -1.051 -0.705 -3.950; H -1.309 0.240 -3.872; H -1.684 -1.130 -4.575; O 1.240 2.112 -3.949; H 1.475 1.643 -3.107; H 1.501 1.515 -4.668; O 3.537 1.102 1.447; H 3.963 0.712 2.225; H 3.414 0.344 0.795; O -4.014 -1.275 -0.855; H -4.312 -2.019 -0.310; H -4.003 -0.499 -0.247; O -2.772 -2.013 -5.664; H -2.773 -1.650 -6.565; H -3.699 -1.957 -5.381; O 2.274 3.805 -0.839; H 2.398 4.173 -1.748; H 3.161 3.784 -0.401; O 4.643 3.391 0.443; H 4.319 2.550 0.854; H 4.845 3.977 1.187; O 0.035 3.790 0.593; H 0.857 3.962 0.063; H -0.255 4.639 0.957; O 2.486 4.524 -3.483; H 1.907 5.247 -3.769; H 2.035 3.698 -3.780; O -1.400 1.971 -3.329; H -0.478 2.155 -3.641; H -1.972 2.616 -3.771; O -3.544 0.899 0.735; H -4.125 1.563 1.134; H -2.852 1.388 0.224; O -0.200 0.160 3.892; H -0.692 0.747 4.486; H 0.237 0.754 3.235"}], "run_times": ["a search by a learned potential (OrbMol-v2, with a cheap continuum), with single points by B3LYP-D4 in C-PCM water in PySCF, 4 runs (3 to 25 atoms): 18 to 568 s each on 8 vCPUs (AMD EPYC).", "relaxation of the likeliest forms by B3LYP-D4 in C-PCM water, in PySCF, 7 runs (16 to 27 atoms): 116 to 1,045 s each on 8 vCPUs (AMD EPYC, Intel Xeon).", "a search by a learned potential (OrbMol-v2, with a cheap continuum), with single points and forces by B3LYP-D4 in C-PCM water in PySCF, 3 runs (24 to 27 atoms): 228 to 774 s each on 8 vCPUs (AMD EPYC, Intel Xeon).", "relaxation of the likeliest forms by B3LYP-D4 in C-PCM water, in PySCF, 2 runs (3 to 8 atoms): 17 to 24 s each on 4 vCPUs (AMD EPYC).", "vibrations by B3LYP-D4 in C-PCM water, in PySCF, 2 runs (3 to 8 atoms): 5 to 60 s each on 4 vCPUs (AMD EPYC).", "def2-TZVPD single points in PySCF, in four functionals in SMD water, and in ωB97M-V also in C-PCM and a vacuum, 14 runs (3 to 24 atoms): 11 to 875 s each on 4 vCPUs (AMD EPYC, Intel Xeon).", "vibrations by B3LYP-D4 in C-PCM water, in PySCF, 8 runs (16 to 24 atoms): 158 to 830 s each on 16 vCPUs (AMD EPYC, Intel Xeon).", "a search of outer waters by a learned potential (OrbMol-v2, with a cheap continuum), 9 runs (44 to 63 atoms): 581 to 1,612 s each on 32 vCPUs (AMD EPYC, Intel Xeon).", "relaxation with outer waters by B3LYP-D4 in C-PCM water, in PySCF, 8 runs (44 to 60 atoms): 412 to 1,145 s each on 16 vCPUs (AMD EPYC, Intel Xeon).", "def2-TZVPD single points in PySCF, in three functionals in SMD water, 4 runs (58 to 63 atoms): 701 to 1,103 s each on 32 vCPUs (AMD EPYC).", "def2-TZVPD single points in PySCF, in three functionals in SMD water, 5 runs (44 to 55 atoms): 518 to 1,082 s each on 16 vCPUs (AMD EPYC).", "vibrations with outer waters by B3LYP-D4 in C-PCM water, in PySCF, 10 runs (44 to 63 atoms): 1,230 to 2,998 s each on 32 vCPUs (AMD EPYC).", "a search for forms with more bound waters by a learned potential (OrbMol-v2, with a cheap continuum), with single points by B3LYP-D4 in C-PCM water in PySCF (27 atoms): 180 s on 8 vCPUs (AMD EPYC).", "relaxation with outer waters by B3LYP-D4 in C-PCM water, in PySCF (63 atoms): 1,670 s on 32 vCPUs (Intel Xeon)."]}